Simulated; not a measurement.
{"title": "C₂H₅* → H* + C₂H₄(g), at two bonded surface atoms (C–C₂H₅ and C–H) on otherwise H-covered diamond(110)", "sort": "β-hydride elimination", "process": "epitaxy on diamond from the vapour, or its doping, pretreatment or contamination", "equation": "C₂H₅* → H* + C₂H₄(g)", "surface": "H-covered diamond(110): unreconstructed. Each dangling bond bears H, except at the reacting site. The site is two bonded surface atoms (C and C), of which the first bears C₂H₅ and the second H. In the equation, * marks a group on the surface.", "series": [{"series": "β-hydride elimination, as the face changes (reaction: C₂H₅* → H* + C₂H₄(g); crystal: diamond; cover of the other sites: H; other atom's group: H)", "what_changes": "the face", "here": "(110), at two bonded surface atoms (C–C₂H₅ and C–H)"}], "method": {"slab": "The slab has 4 atomic layers, and was built at the bulk's r²SCAN+rVV10 lattice constants. Its lowest layer is held, as is the underside's ending of H. The top's reconstruction and cover were chosen, and weren't tested against others. For this record DFT relaxed all but the 48 held atoms of the slab's 150 (C₉₈H₅₂), in a periodic cell of 10.06 by 10.67 Å at 90° (1.07 nm²) that is 22.5 Å high. Any DFT that went into making the slab beforehand, as for its lattice constants, was done in our DFT code, another plane-wave PAW code.", "dft": "Plane-wave PAW DFT in VASP 6.6.1, with a cutoff of 500 eV, a 2×2 mesh of k-points shifted from Γ by 0.5 and 0.5 of a step, Gaussian smearing of 0.02 eV and a dipole correction. Each gas is one molecule in a box, at the same cutoff. The PAW datasets are VASP's C_GW_new and H_GW, whose projectors are applied in real space on slabs. Structures were converged on r²SCAN+rVV10's own forces, to 0.03 eV/Å unless a doubt says otherwise, by our optimiser, in which a learned potential only chooses the next point. Each energy is then a single point from a fresh start, with its total moment held at a whole number. Where a closed shell on a slab had orbitals that polarise easily, or a narrow gap, a start with opposed moments was tried too, and a triplet if that won, if the gap was narrow or, in r²SCAN+rVV10, if one atom had filled and empty levels close together. A molecule with a small gap was tried at other total moments. Other methods began from r²SCAN+rVV10's moments, and on a slab kept an open shell's total. The lowest state is given, and that search can miss a lower one. The values in HSE06-D3(BJ), rev-vdW-DF2 and RPBE are such single points on r²SCAN+rVV10's structures, and not those methods' own minima or saddles. RPBE has no dispersion term, so can put a state that dispersion binds, as it does a large adsorbed molecule, far too high. Short launches in RPBE start each run, seed its spins, and print the charges of r²SCAN+rVV10's orbitals, which they then hold still. Their energies and forces, of which VASP can warn, aren't used.", "search": "Paths were searched with the potential PET-MAD (PET-MAD-S 1.6, learned from r²SCAN without spin), with D3(BJ) added. From 1 choice of reacting atoms it relaxed 111 poses with the bonds half made, tried to climb from 5 of them to saddles, and drove the bonds from 10 other starts, and found 11 paths, repeats included. 2 of the lowest paths were then tried in DFT. A path, or another reaction altogether, may exist.", "zero_point_terms": "They are harmonic, from the vibrations of 13 atoms at and around the reacting bonds, with all the others held. Each is for r²SCAN+rVV10's own states, and needn't suit a method whose value is between others. DFT's are from central differences of 0.03 Å, which soften the turning of an X–H, so that a free H₂'s or HF's reads up to about 200i cm⁻¹. "}, "known_errors": ["Too few measurements were found to check this sort of step. Against 2 barriers to ethylene's leaving from ethyl groups on Si(001), with and without Ge, with zero-point terms added and the lowest of our mechanisms for each, r²SCAN+rVV10 was off by 0.06 eV on average (3% of their mean size), and too high in 1. On the same structures the error was 0.17 eV (9%) in HSE06-D3(BJ), 0.16 eV (8%) in rev-vdW-DF2, 0.59 eV (31%) in RPBE. Both references rest on desorption peaks with an assumed prefactor, and are uncertain by about 15%. These checks, and any counts of repeated searches, are from calculations in our DFT code, another code. On our DFT code's structures for 81 cases, VASP's barriers and energies differed from that code's by a mean 0.016 eV in r²SCAN+rVV10 (1.4% of their mean size), by 0.009 eV or less in HSE06-D3(BJ) and RPBE (under 1%), and by 0.031 eV in rev-vdW-DF2 (3%). In the 38 quickest of 64 cases that were repeated whole, r²SCAN+rVV10's values differed by a median 0.013 eV (1%). But three of those searches ended with another path or site, and had values up to fourfold, or 1.5 eV, apart.", "In 94 random steps of this kind, a second search with two to four times the tries found a path more than 0.1 eV lower, or one with no barrier, in 6, where barriers averaged 1.0 eV. Six slower ones hadn't ended, and neither search can find a mechanism that wasn't among its routes.", "In our DFT code, a finer k-mesh moved barriers and reaction energies by under 0.01 eV on average (under 1%), and by 0.17 eV at most.", "Energies are electronic ones, extrapolated to no smearing, with no zero-point, thermal or entropy terms and no spin–orbit coupling. They hold for this slab and coverage, and the slab's size wasn't varied for this case."], "reacting_bonds": {"where_the_product's_search_began": "the group's β H atom goes to the C atom that bore the alkyl", "bonds_to_form": ["H147–C11"], "bonds_to_break": ["C145–H147", "C11–C144"], "bonds_free_to_break_or_stay": ["C11–C145"]}, "outcome": "No path for this step was found, so the barrier is unknown. One search ended thus: “The search hadn't ended after 353 DFT calculations.” The product is the lowest that a separate search with the potential found, relaxed by DFT.", "values": [{"quantity": "barrier", "definition": "No path was found.", "eV": null}, {"quantity": "reaction energy", "definition": "The energy of the products apart less that of the surface before the step. It's negative where the step releases energy.", "eV": {"r²SCAN+rVV10": 0.29, "HSE06-D3(BJ)": 0.33, "rev-vdW-DF2": 0.22, "RPBE": -0.58}, "agreement": "The slab's 3 methods with dispersion agree on the sign, and span 0.11 eV, or 38% of r²SCAN+rVV10's value. RPBE, without dispersion, has the opposite sign to r²SCAN+rVV10.", "zero_point_term_to_add_eV": {"r²SCAN+rVV10": -0.15}}], "notes": ["HSE06-D3(BJ)'s exact exchange is on VASP's coarser grid (PRECFOCK = Fast). "], "states": {"about": "All of these are r²SCAN+rVV10's, unless a key names another method. An atom's number is its place in the cell, and a bonded neighbour is any atom within about 1.3 times the sum of the covalent radii, which at a saddle can be a mere contact. Energies count from the surface before the step, with any arriving gas far away. Stiff vibrations are the harmonic ones above 1300 cm⁻¹, of the atoms around the reacting bonds alone. A slab's gap and edges are those of the whole thin slab at its k-points, surface states and underside included, so they aren't the material's own. Those points omit Γ, so they can overstate even the slab's gap, and serve only to compare states. Where a molecule has no bound empty level, its LUMO is a state of its box. The dipole is the whole cell's, and is positive where its positive end is on top. Bader's charges are from VASP's smooth valence density, in basins that critic2 found, and in tests lay up to 0.23 e from those of our DFT code (about 6% of Si's, and 10% of H's). Bader's charges are left out where their basins were doubtful, and on a slab with covalent bonds between like atoms, where their signs can mislead. Hirshfeld's are on another scale, and are usually several times smaller. ", "in_order": [{"state": "the surface before the step", "is": "a minimum", "energy_eV": 0.0, "lengths_Å": {"H147–C11": 2.89, "C145–H147": 1.09, "C11–C144": 1.6, "C11–C145": 2.65}, "bonded_neighbours_Å": {"C11": "C7 1.53, C6 1.53, C144 1.60, C35 1.61", "C144": "H149 1.08, H150 1.09, C145 1.53, C11 1.60", "C145": "H148 1.09, H147 1.09, H146 1.09, C144 1.53", "H147": "C145 1.09"}, "bader_charges_e": {"C11": 0.01, "C144": 0.04, "C145": 0.01, "H147": -0.02}, "hirshfeld_charges_e": {"C11": 0.02, "C144": -0.06, "C145": -0.1, "H147": 0.03}, "gap_eV": {"r²SCAN+rVV10": 3.35, "HSE06-D3(BJ)": 3.79}, "band_edges_from_the_vacuum_eV": {"r²SCAN+rVV10": {"highest_filled": -3.99, "lowest_empty": -0.65}, "HSE06-D3(BJ)": {"highest_filled": -4.48, "lowest_empty": -0.68}}, "dipole_e_Å": -0.01}, {"state": "the surface after the step", "is": "a minimum", "lengths_Å": {"H147–C11": 1.09}, "stiff_vibrations_per_cm": [1304, 1314, 1355, 1387, 3017, 3023, 3032], "bonded_neighbours_Å": {"C11": "H147 1.09, C6 1.52, C7 1.52, C35 1.53", "H147": "C11 1.09"}, "bader_charges_e": {"C11": 0.06, "H147": -0.07}, "hirshfeld_charges_e": {"C11": -0.03, "H147": 0.03}, "gap_eV": {"r²SCAN+rVV10": 3.36, "HSE06-D3(BJ)": 3.81}, "band_edges_from_the_vacuum_eV": {"r²SCAN+rVV10": {"highest_filled": -4.01, "lowest_empty": -0.66}, "HSE06-D3(BJ)": {"highest_filled": -4.49, "lowest_empty": -0.68}}, "dipole_e_Å": -0.02}, {"state": "the leaving gas", "is": "a molecule of C₂H₄", "stiff_vibrations_per_cm": [1375, 1462, 1679, 3113, 3128, 3189, 3219], "bonded_neighbours_Å": {"C144": "H149 1.08, H150 1.09, C145 1.33", "C145": "H148 1.09, H146 1.09, C144 1.33"}, "hirshfeld_charges_e": {"C144": -0.09, "C145": -0.09}, "homo_lumo_gap_eV": {"r²SCAN+rVV10": 6.23, "HSE06-D3(BJ)": 7.09}}]}, "structures": {"about": "Positions in Å of the reacting groups and the atoms that hold them, with the vacuum along +z. The slab is periodic in its plane, so two bonded atoms may be printed a cell apart. The minima and saddles are r²SCAN+rVV10's.", "the surface before the step": "C6 3.76 2.66 10.62; C7 6.30 2.66 10.61; C11 5.03 3.50 10.74; C35 5.03 4.45 9.45; C144 4.97 3.97 12.27; C145 5.48 2.97 13.31; H146 5.20 3.34 14.30; H147 5.05 1.97 13.20; H148 6.57 2.87 13.30; H149 5.46 4.92 12.49; H150 3.92 4.15 12.53", "the surface after the step": "C6 3.77 2.69 10.62; C7 6.29 2.69 10.62; C11 5.03 3.54 10.62; C35 5.03 4.45 9.39; H147 5.03 4.14 11.54"}, "run_times": ["relaxations with the learned potential PET-MAD and D3(BJ) (150 atoms): 41 s on 8 vCPUs (Intel Xeon).", "search for the step's paths with the learned potential PET-MAD and D3(BJ) (150 atoms): 5,121 s on 16 vCPUs (AMD EPYC).", "r²SCAN+rVV10 relaxation in VASP, with the learned potential PET-MAD choosing the steps, 2 runs (144 to 150 atoms): 561 to 700 s each on 32 vCPUs (AMD EPYC).", "r²SCAN+rVV10 single point in VASP, after a rough start in RPBE, 2 runs (144 to 150 atoms): 335 to 366 s each on 32 vCPUs (AMD EPYC, Intel Xeon).", "r²SCAN+rVV10 search for saddles and their ends in VASP, with the learned potential PET-MAD choosing the steps (150 atoms): 86,600 s on 32 vCPUs (AMD EPYC).", "search for the lowest product with the learned potential PET-MAD and D3(BJ) (150 atoms): 180 s on 16 vCPUs (Intel Xeon).", "r²SCAN+rVV10 relaxation of a molecule in VASP, with the learned potential PET-MAD choosing the steps (6 atoms): 118 s on 8 vCPUs (AMD EPYC).", "r²SCAN+rVV10 single point of a molecule in VASP, after a rough start in RPBE (6 atoms): 126 s on 8 vCPUs (AMD EPYC).", "rev-vdW-DF2 single point of a molecule in VASP, after a rough start in RPBE (6 atoms): 61 s on 8 vCPUs (AMD EPYC).", "RPBE single point of a molecule in VASP, after a rough start in RPBE (6 atoms): 32 s on 8 vCPUs (AMD EPYC).", "HSE06-D3(BJ) single point of a molecule in VASP, after a rough start in RPBE (6 atoms): 26 s on 8 vCPUs (Intel Xeon).", "rev-vdW-DF2 single point in VASP, after a rough start in RPBE, 2 runs (144 to 150 atoms): 299 to 311 s each on 16 vCPUs (AMD EPYC).", "RPBE single point in VASP, after a rough start in RPBE, 2 runs (144 to 150 atoms): 226 to 235 s each on 16 vCPUs (AMD EPYC).", "HSE06-D3(BJ) single point in VASP, after a rough start in RPBE, 2 runs (144 to 150 atoms): 1,175 to 1,581 s each on 32 vCPUs (AMD EPYC).", "r²SCAN+rVV10 force constants by finite differences in VASP, 2 runs (144 to 150 atoms): 4,134 to 6,419 s each on 32 vCPUs (AMD EPYC, Intel Xeon).", "r²SCAN+rVV10 force constants by finite differences in VASP (6 atoms): 952 s on 8 vCPUs (AMD EPYC)."]}